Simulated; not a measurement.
{"formula": "CaSn", "space_group": "Cmcm", "property": "surface energy and work function", "of": {"face": "(1 1 0)", "termination": "Ca, with Sn at 1.25 Å beneath it as cut"}, "method": {"name": "r²SCAN on a slab", "program": "dft", "known_error": "In our r²SCAN tests, work functions were 0.2 eV too low on average and up to 0.7 (37 faces of 16 crystals), and five elements' mean surface energies within 21% of measurement; compounds' are untested."}, "notes": ["The surface stress is rough: in our test on one face of a metal, it went from 0.8 to 1.9 N/m with the mesh and the thickness.", "The cut breaks 22.0 Ca–Sn (3.30 to 3.48 Å) and 7.3 Ca–Ca (3.77 Å) bonds per nm², for the two new faces together.", "The slab is bare and stoichiometric. A learned potential (PET-OMat) chose its cut and starting positions, from which r²SCAN relaxed it. A reconstruction may have been missed, and no other thickness was tried.", "The values leave out spin–orbit coupling."], "structure": {"cell": {"a": 4.818, "b": 11.522, "c": 4.37}, "sites": [["Ca", "4c", 0, 0.1335, 0.25], ["Sn", "4c", 0, 0.4155, 0.25]], "relaxed_in": "r²SCAN", "starting_structure": "a calculated one from the Materials Project", "slab": {"atoms": 16, "thickness_A": 17.8, "surface_cell": {"a": 4.37, "b": 6.24, "gamma": 90.0}}}, "values": {"surface_energy_J_per_m2": 0.83, "work_function_eV": 2.21, "tensile_surface_stress_averaged_over_directions_N_per_m": 0.1, "outer_atoms_move_out_from_slab_middle_A": {"Ca": -0.36}}, "ground_state": {"method": "r²SCAN", "program": "dft", "energy_above_hull_meV_per_atom": 0, "magnetic_order": "none"}, "run_times": {"this_property": ["The learned potential PET-OMat, first guess at the structure, which DFT may not use (4 atoms): 7 s on 4 vCPUs (AMD EPYC).", "The learned potential PET-OMat, screening and relaxations of candidate slabs, 3 runs (at most 112 atoms): from 24 s (1 face) to 82 s (13 faces) on 16 vCPUs (AMD EPYC), summing to 2.2 min.", "r²SCAN relaxation in a fixed cell, 4 runs (cell with vacuum): from 13 s (12 atoms, 72 k-points, 4 steps) to 82 s (32 atoms, 24 k-points, 5 steps) on 16 vCPUs (AMD EPYC), summing to 2.4 min.", "r²SCAN single point, 5 runs: from 16 s (12 atoms, 156 k-points, cell with vacuum) to 78 s (32 atoms, 54 k-points, cell with vacuum) on 16 vCPUs (AMD EPYC), summing to 2.6 min.", "r²SCAN single point, 3 runs (4 atoms): from 20 s (2,160 k-points) to 29 s (1,755 k-points) on 4 vCPUs (AMD EPYC), summing to 74 s.", "Together these used 2.0 vCPU-hours.", "These runs were for 4 cuts of its faces together."]}}